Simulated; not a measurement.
{"title": "Diffusion of W through CuAl₂, by Al vacancies", "series": ["Guests in CuAl₂, on the Al site", "W in intermetallic compounds, on a host atom's site"], "method": "Plane-wave PAW DFT in our DFT code, in a neutral periodic cell of the ideal crystal, of fixed size, at 0 K, with no zero-point energy or spin–orbit coupling. The learned potential PET-MAD-S 1.6 proposed starting structures, and gives none of the values. r²SCAN relaxed them with quicker settings: a 2×2×2 k-mesh, a smearing of 0.2 eV, coarser grids, larger cores for a host's late metals, and plane waves that fade out around 390 eV. r²SCAN's energies are single points at those structures, on a 6×6×5 mesh (interpolated from a coarser one) with that cutoff at 450 eV and a search for lower electronic and magnetic states, and are extrapolated from a smearing of 0.1 eV to none. PBEsol, RPBE and optB86b-vdW gave single points on the coarse mesh, with spin only where r²SCAN has moments and with those structures stretched to each one's own lattice, and take r²SCAN's correction for the mesh.", "search": "The potential found 20 forms and tried 82 paths between them. r²SCAN then made 20 relaxations, screened the saddles that could matter by single points, and made 9 climbing-image elastic bands, from bent starts. No saddle's vibrations were calculated. The search allows one vacancy, within 5.6 Å of the guest, and at most one host atom on a wrong site, so it leaves out clusters of vacancies. This is diffusion through the perfect lattice, while in a real film grain boundaries are often much faster.", "definitions": "The migration barrier is the highest saddle of the lowest path found on which the guest can travel without end, over the defect's lowest form. The pair has to travel as a whole, so the vacancy must also get round the guest, or leave it and come back. A binding energy is positive where the two attract. The activation energies are the highest saddle over the lone guest on its site, with and without the cost of making the vacancy, and hold at low temperature while few guests are paired. But where a vacancy costs less than the binding energy, most guests on these sites are paired in equilibrium, so the one with equilibrium vacancies counts from the pair, and equals the migration barrier. Clusters aren't allowed for. A guest that prefers another sort of site has to pay that difference too. A removed host atom goes to a reservoir at either of two limits. Each is where the host meets that pure element (face-centred cubic Cu; face-centred cubic Al) or, if that comes first, where the other element's vacancies cost nothing. Each method has its own limits, which are named as in r²SCAN. These are outer bounds, which ignore antisites, the host's other compounds and any that the guest would form. A relaxation volume is by how much the defect would swell the crystal at a fixed shape (which the bulk modulus also assumes), and directions are on the conventional cell's three axes.", "known_errors": "Against measurements, the main method's activation energies with equilibrium vacancies, taken at a pure element's chemical potential or midway between the two and not at these records' narrower limits, were 51% off on average (2.25 eV, and at worst 101% too high, for Mo in MoSi₂) for 10 cases in TiC, ZrC, NbC, NiAl, MoSi₂, TiSi₂, CoSi₂ and TiN, and 9 were too high. That misses our mark for the values. The other functionals erred alike. The cell's size and the search's limits explain a part. The rest, which wasn't tested, is probably that real samples are off stoichiometry, and diffuse by clusters of defects or along boundaries. So diffusion in a real film may be many decades faster. The barrier wasn't checked apart from the other terms. In tests, a final mesh 1.6 times as dense moved 9 barriers by 0.01 eV on average (0.4% of their size, and 0.03 eV at most), and 21 vacancies' formation energies by 0.03 eV on average (1.4% of their size, and 0.13 eV at most). Cells of twice the size moved 14 barriers by 0.09 eV on average (3.0% of their size, and 0.39 eV at most), and 12 vacancies' formation energies by 0.07 eV on average (2.3% of their size, and 0.29 eV at most). VASP in our DFT code's place moved 7 barriers by 0.01 eV on average (0.3% of their size, and 0.02 eV at most), and 4 vacancies' formation energies by 0.01 eV on average (0.3% of their size, and 0.02 eV at most). The search can miss a lower path or form. Of 53 routes that a test searched again, twice as hard and with other potentials, 4 ended with a saddle or a resting form over 0.1 eV lower, and 2 with one that much higher, by up to 23% of the barrier. Binding energies are less sure in proportion. The denser mesh moved 7 of them by 0.03 eV on average (9% of their size, and 0.06 eV at most), and the larger cells moved 10 by 0.04 eV (10%, and 0.14 eV at most).", "host": {"name": "CuAl₂", "structure": "the θ phase", "space_group": "I4/mcm (140)", "r²SCAN lattice constants, Å": [6.001, 6.001, 4.801], "r²SCAN bulk modulus, GPa": 114, "supercell": "96 sites, at least 12 Å from their images", "formation energy, eV per atom": {"r²SCAN": -0.16, "PBEsol": -0.17, "RPBE": -0.15, "optB86b-vdW": -0.16}, "r²SCAN mean Bader charges, e": {"Cu": -2.1, "Al": 1.06}, "r²SCAN chemical potentials, in eV from the pure elements'": {"Cu-rich": {"Cu": 0.0, "Al": -0.24}, "Al-rich": {"Cu": -0.48, "Al": 0.0}}}, "values": {"migration barrier, eV": {"r²SCAN": 1.3, "PBEsol": 1.2, "RPBE": 1.12, "optB86b-vdW": 1.13}, "vacancy's formation energy, eV": {"against pure Al": {"r²SCAN": 1.32, "PBEsol": 1.5, "RPBE": 1.3, "optB86b-vdW": 1.39}, "Cu-rich": {"r²SCAN": 1.09, "PBEsol": 1.24, "RPBE": 1.07, "optB86b-vdW": 1.16}, "Al-rich": {"r²SCAN": 1.32, "PBEsol": 1.5, "RPBE": 1.3, "optB86b-vdW": 1.39}}, "activation energy with equilibrium vacancies, eV": {"Cu-rich": {"r²SCAN": 2.14, "PBEsol": 2.18, "RPBE": 1.96, "optB86b-vdW": 2.03}, "Al-rich": {"r²SCAN": 2.38, "PBEsol": 2.44, "RPBE": 2.18, "optB86b-vdW": 2.27}}, "binding energy of the lowest pair, eV": {"r²SCAN": 0.24, "PBEsol": 0.26, "RPBE": 0.23, "optB86b-vdW": 0.25}, "activation energy at a fixed concentration of vacancies, eV": {"r²SCAN": 1.06, "PBEsol": 0.94, "RPBE": 0.88, "optB86b-vdW": 0.88}, "r²SCAN binding energy of a pair 4.88 Å apart, partly with the quicker settings, eV": 0.06, "the path's highest hop that moves the guest": {"in which": "the guest moves 3.2 Å", "its top over the lowest pair, eV": {"r²SCAN": 1.3, "PBEsol": 1.2, "RPBE": 1.12, "optB86b-vdW": 1.13}}, "directions": "That barrier is for travel within the (1 1 0) plane or any equivalent. A vacancy that goes further than 5.6 Å from the guest wasn't tried, and might open more directions at that barrier.", "migration barrier in all three dimensions (an upper bound), eV": {"r²SCAN": 3.07, "PBEsol": 2.86, "RPBE": 2.63, "optB86b-vdW": 2.7}, "agreement": "r²SCAN, PBEsol, RPBE and optB86b-vdW put the migration barrier from 1.12 to 1.30 eV, a spread of 14% of r²SCAN's value."}, "rates": {"about": "Each is log₁₀ of a rate in s⁻¹, as ν exp(−E/kT) with that functional's energy. ν is 1.5 THz, the frequency in a sine-shaped well of the limiting hop's r²SCAN height, length and mass. That leaves out the entropy and the number of equivalent hops, which can add two or more decades, and an error of 0.1 eV is 0.75 decades at 400 °C.", "one pair's passages over the highest saddle": {"100 °C": {"r²SCAN": -5.3, "PBEsol": -4.0, "RPBE": -2.9, "optB86b-vdW": -3.0}, "400 °C": {"r²SCAN": 2.5, "PBEsol": 3.2, "RPBE": 3.8, "optB86b-vdW": 3.7}, "800 °C": {"r²SCAN": 6.1, "PBEsol": 6.5, "RPBE": 6.9, "optB86b-vdW": 6.9}}}, "the lowest form, in r²SCAN": {"form": "The guest lies off the sites, 1.02 Å from the nearest. Empty sites: Al (1.0 Å from the guest), Al (1.7 Å from the guest).", "guest's nearest atoms' distances, Å": {"Al": [2.78, 2.78, 2.78, 2.78, 2.88, 2.88, 3.16, 3.16], "Cu": [3.02, 3.02, 3.02, 3.02, 3.39, 3.39, 3.39, 3.39]}, "guest's Bader charge, e": -0.74, "guest's Bader volume, Å³": 25.1, "guest's moment, μB": 0.0, "relaxation volume, Å³": -13.7, "atoms around the guest (x y z from it, Å)": "Al -1.18 -0.72 -2.41; Al -1.18 -0.72 2.41; Al 0.72 1.18 2.41; Al 0.72 1.18 -2.41; Al 1.78 2.27 0.00; Al -2.27 -1.78 0.00; Cu -0.27 -2.77 -1.17; Cu -0.27 -2.77 1.17; Cu 2.77 0.27 -1.17; Cu 2.77 0.27 1.17; Al 1.63 -1.63 -2.16; Al 1.63 -1.63 2.16; Cu -0.25 3.17 -1.18; Cu -3.17 0.25 1.19; Cu -0.25 3.17 1.19; Cu -3.17 0.25 -1.19"}, "the highest saddle, in r²SCAN": {"on a hop in which": "the guest moves 3.2 Å", "guest's nearest atoms' distances, Å": {"Cu": [2.5, 2.5, 3.2, 3.2, 3.22, 3.22], "Al": [2.73, 2.73, 2.73, 2.73, 3.0, 3.01]}, "guest's Bader charge, e": -1.11, "guest's Bader volume, Å³": 25.6, "guest's moment, μB": 0.0, "relaxation volume, Å³": -8.0, "atoms around the guest (x y z from it, Å)": "Cu 1.76 1.77 -0.01; Cu -1.77 -1.76 -0.01; Al -0.44 2.43 1.18; Al -2.43 0.44 1.18; Al 2.42 -0.43 -1.20; Al 0.43 -2.42 -1.20; Al 1.95 -1.95 1.17; Al -1.95 1.95 -1.19; Cu 1.60 1.51 2.33; Cu -1.51 -1.60 2.33; Cu 1.51 1.60 -2.35; Cu -1.60 -1.51 -2.35; Al -0.37 0.37 3.22; Al 0.37 -0.37 -3.24"}, "path": {"about": "Energies here are r²SCAN's with the quicker settings, over form A, which is the lowest with the final ones. These hops can be repeated without end, and each round advances the guest by 2.4 Å along [0 0 1] on average.", "forms": {"A": {"energy, eV": 0.0, "form": "The guest lies off the sites, 1.02 Å from the nearest. Empty sites: Al (1.0 Å from the guest), Al (1.7 Å from the guest)."}, "B": {"energy, eV": 0.14, "form": "The guest lies off the sites, 0.74 Å from the nearest. Empty sites: Al (0.7 Å from the guest), Al (4.2 Å from the guest)."}, "C": {"energy, eV": 0.12, "form": "The guest is on a site of Al, 0.27 Å from its centre. Empty site: Al (5.4 Å from the guest)."}, "D": {"energy, eV": 0.19, "form": "The guest is on a site of Al, 0.27 Å from its centre. Empty site: Al (4.8 Å from the guest)."}, "E": {"energy, eV": 0.39, "form": "The guest is on a site of Al, 0.26 Å from its centre. Empty site: Al (3.0 Å from the guest)."}}, "hops": [{"from": "A", "to": "B", "in which": "an atom of Al moves 2.32 Å", "top, eV": 0.33}, {"from": "B", "to": "C", "in which": "an atom of Al moves 2.63 Å", "top, eV": 0.71}, {"from": "C", "to": "D", "in which": "an atom of Al moves 2.74 Å", "top, eV": 0.7}, {"from": "D", "to": "E", "in which": "an atom of Al moves 2.69 Å", "top, eV": 0.95}, {"from": "E", "to": "E", "in which": "the guest moves 3.2 Å", "top, eV": 1.28}, {"from": "E", "to": "D", "in which": "an atom of Al moves 2.69 Å", "top, eV": 0.95}, {"from": "D", "to": "C", "in which": "an atom of Al moves 2.74 Å", "top, eV": 0.7}, {"from": "C", "to": "B", "in which": "an atom of Al moves 2.63 Å", "top, eV": 0.71}, {"from": "B", "to": "A", "in which": "an atom of Al moves 2.32 Å", "top, eV": 0.33}]}, "run_times": ["r²SCAN relaxation of the perfect supercell, in our DFT code (96 atoms): 31 s on 16 vCPUs (AMD EPYC).", "r²SCAN single points at the full cutoff, on the fine mesh with a search for lower electronic states, and on the coarse mesh, in our DFT code, 7 runs (95 to 96 atoms): 381 to 1,203 s each on 16 vCPUs (AMD EPYC, Intel Xeon).", "single points in PBEsol, RPBE, optB86b-vdW, in our DFT code, 4 runs (95 to 96 atoms): 53 to 1,253 s each on 8 vCPUs (AMD EPYC, Intel Xeon).", "relaxations of a reference crystal or molecule in each functional, in our DFT code, 8 runs (1 to 6 atoms): 5 to 119 s each on 8 vCPUs (AMD EPYC).", "a search for forms and paths with the learned potential PET-MAD-S 1.6, which only proposes structures (95 atoms): 887 s on 8 vCPUs (AMD EPYC).", "a stretch of the search for the lowest path, which is many r²SCAN relaxations and elastic bands, in our DFT code (95 atoms): 2,558 s on 16 vCPUs (AMD EPYC).", "a search for single sites' forms with the learned potential PET-MAD-S 1.6, which only proposes structures, 2 runs (95 to 96 atoms): 60 to 171 s each on 4 vCPUs (Intel Xeon).", "r²SCAN relaxations of one site, in our DFT code, 2 runs (95 to 96 atoms): 47 to 84 s each on 8 vCPUs (AMD EPYC, Intel Xeon)."]}